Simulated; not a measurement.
{"formula": "Zr2NbB6", "space_group": "P6/mmm", "property": "relaxed structure and formation energy", "method": {"name": "r²SCAN", "program": "dft", "known_error": "On alloys and other crystals with few anions or none in our tests, it missed measured formation enthalpies by 0.05 eV per atom and volumes by 1.5% on average. Its competing phases and elements may have used any of our builds. Put on one zero, their energies agreed within 0.13 meV per atom in nine of ten, but about one magnetic run in fifty ended in another state."}, "notes": ["A learned potential took the relaxation's first steps, and DFT finished it. No distortion of lower symmetry was looked for, except any that an order of spins or orbitals brings, so the crystal may be unstable against one.", "The hull is built from a list of measured and predicted phases of these elements, in the same method. Most of those were relaxed by a learned potential and then loosely by DFT, which in a few left the potential's cell as it was.", "In our tests the cohesive energies of 22 transition metals missed by 0.4 eV per atom on average, and a compound carries its elements' errors in proportion.", "The states at the Fermi level are averaged over about 0.1 eV.", "The formation energy is relative to ω-Zr (lower in r²SCAN than its usual form), bcc Nb and α-rhombohedral B.", "Our list of phases has no other structure of this formula, so none was compared."], "structure": {"cell": {"a": 5.441, "c": 3.477}, "sites": [["Zr", "2c", "1/3", "2/3", 0], ["Nb", "1a", 0, 0, 0], ["B", "6k", 0.3306, 0, 0.5]], "relaxed_in": "r²SCAN", "before_relaxation": {"source": "a calculated one from the Alexandria database", "space_group": "P6/mmm", "cell": {"a": 5.467, "c": 3.474}, "sites": [["Zr", "2c", "1/3", "2/3", 0], ["Nb", "1a", 0, 0, 0], ["B", "6k", 0.3302, 0, 0.5]]}}, "values": {"formation_energy_eV_per_atom": -0.957, "energy_above_hull_meV_per_atom": 7, "cohesive_energy_eV_per_atom": 7.06, "band_gap_eV": 0.0, "states_at_fermi_level_per_eV_per_atom": 0.21, "unenhanced_sommerfeld_coefficient_mJ_per_K2_per_mol_of_atoms": 0.51, "density_g_per_cm3": 6.34, "volume_Å3_per_atom": 9.91, "magnetic_order": "none", "dimensions_of_bonding": 3, "is_polar": false, "nearest_neighbours_Å": {"B–B": 1.8, "Nb–B": 2.5, "Zr–B": 2.52}, "neighbours": {"Zr": "12 B at 2.52 Å, 5 Zr (3 at 3.14 and 2 at 3.48 Å) and 3 Nb at 3.14 Å", "Nb": "12 B at 2.50 Å, 6 Zr at 3.14 Å and 2 Nb at 3.48 Å", "B": "3 B (2 at 1.80 and 1 at 1.84 Å), 2 Nb at 2.50 Å and 4 Zr at 2.52 Å"}, "lowest_mixture_of_other_formulas": [{"formula": "ZrNbB4", "space_group": "P6/mmm", "share_of_atoms": 0.667, "formation_energy_eV_per_atom": -0.914, "structure_is_from": "the Materials Project"}, {"formula": "ZrB2", "space_group": "P6/mmm", "share_of_atoms": 0.333, "formation_energy_eV_per_atom": -1.063, "structure_is_from": "the Materials Project"}], "energy_above_that_mixture_meV_per_atom": 7}, "notes_on_the_results": {"notes": ["The relaxed crystal is itself among the listed phases, one from Alexandria.", "No lower state came from starting with parallel or opposed spins."]}, "run_times": {"relaxation_and_ground_state": ["The learned potential PET-MAD, first guess at the structure, which DFT may not use (9 atoms): 12 s on 4 vCPUs (AMD EPYC).", "r²SCAN single point, 8 runs: from 5 s (9 atoms, 480 k-points, light settings) to 15 s (18 atoms, 245 k-points, spin-polarised, light settings) on 4 vCPUs (AMD EPYC), summing to 67 s.", "r²SCAN single point, 2 runs (18 atoms, 240 k-points, spin-polarised, light settings): 9 to 10 s each on 16 vCPUs (AMD EPYC).", "r²SCAN relaxation (9 atoms, 539 k-points, 8 steps): 11 s on 4 vCPUs (AMD EPYC).", "r²SCAN single point with band energies (9 atoms, 539 k-points, bands at 204 k-points): 8 s on 4 vCPUs (AMD EPYC).", "Together these used 12 vCPU-minutes."]}}